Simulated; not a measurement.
{"material": "amorphous Sr₀.₉Al₀.₁O₁.₀₅ on InP", "family": "amorphous insulators on silicon, germanium and other cubic channels", "design": {"channel": "InP", "host": "Sr", "guest": "Al", "share": 0.1, "nitrogen": 0}, "what": "one periodic stack of amorphous Sr₀.₉Al₀.₁O₁.₀₅ and InP(001), with two interfaces", "formula": "Al6In48Sr58O79P40", "method": "A stack is periodic, with two abrupt interfaces on InP(001), and has no native oxide, interlayer, hydrogen or fixed charge. Both of the channel's faces end in In. The insulator has just enough extra anions to take the electrons of the faces' cut bonds. The insulator was melted and quenched between the faces by the learned potential PET-MAD, with every mass set to 25 u, under restraints that keep the channel whole, its back bonds free of anions, the anions apart and the film unpolarised. Then r²SCAN relaxed it for up to about eight steps at one k-point, with the channel's inner planes held, and lined up the two sides by the potentials at their atoms. The insulator's edges are medians over 6 cells of the glass alone, which PET-MAD quenched and r²SCAN relaxed. They are from PBE0 with 1/ε∞ of exact exchange, in one snapshot of PET-MAD's zero-point and 300 K vibrations. The channel's edges are HSE06's at r²SCAN's lattice, with the valence edge raised as spin–orbit coupling raises r²SCAN's. The code is our DFT code, but for the channel's lattice and spin–orbit shift and the glass's ε∞, which are VASP's.", "check_against_measurements": {"summary": "This method failed its check, against internal photoemission from one group on 12 channels and photoemission from seven groups on silicon. Between channels, a change in the insulator's conduction edge over the channel's valence edge was 0.68 eV off (root mean square), where 0.5 was allowed and predicting no change gives 0.70. A change of insulator was 0.69 eV off for electrons, against 0.64, and 0.87 for holes, against 0.92. Without silica, both were about twice as far off as predicting no change. Against internal photoemission, the conduction edges of insulators other than silica lay 0.5 eV too low on silicon, on average, and 0.5 eV too high on germanium. Barriers for holes were 0.7 eV too high on average, and Al₂O₃'s and HfO₂'s on silicon 0.9 to 2.3 eV too high. Nine of the alloy channels weren't compared, SiGe among them. The channel's gap, which the barrier for electrons subtracts, is unchecked, as are the density, the permittivity and the bonds.", "properties": {}}, "caveats": ["The potential feels no long-range field, and it sets where the ions near the interface end up, and so the interface's dipole. Melting eight pairs again in r²SCAN moved their mean barriers by up to 0.7 eV, and the standard errors leave that out.", "A stack has a gap if r²SCAN gives it over 0.3 eV at its one k-point. The others are averaged in, and the mean is unsound if they are the majority.", "By our own rule, a cell is partly crystallised if its cations' strongest Bragg peak is over half a perfect crystal's. Glassy ones have 0.15 to 0.4 of it, and some lie between.", "The hybrid's gaps of these glasses can miss those of real films by about 2 eV either way. Silica's is 9.9 eV against a measured 8.9 (Afanas'ev and Stesmans, 2000)."], "this_stack": {"electron_barrier_ev": 2.189, "hole_barrier_ev": 0.993, "r2scan_gap_at_one_k_point_ev": 1.065}, "mean_of_all_stacks": {"electron_barrier_ev": 1.925, "hole_barrier_ev": 1.256, "percent_with_a_gap": 100.0}, "partly_crystallised": false, "strongest_bragg_peak_of_the_cations": 0.215, "mean_atom_of_the_channel_faces": {"bonds_to_insulator_anions": 2.062, "bonds_to_insulator_cations": 0.062, "bonds_along_the_face": 0.0, "share_with_under_four_bonds": 0.0}, "largest_force_left_ev_angstrom": 0.221, "quench_ps": 14.1, "structure_from_learned_potential": {"lattice_angstrom": [[11.81, 0.0, 0.0], [0.0, 11.81, 0.0], [0.0, 0.0, 36.668]], "sites_fractional": [["In", 0.0342, 0.033, 0.4015], ["In", 0.2552, 0.231, 0.4101], ["In", 0.9945, 0.487, 0.4019], ["In", 0.2662, 0.7603, 0.397], ["In", 0.493, 0.9912, 0.4], ["In", 0.7745, 0.2688, 0.4107], ["In", 0.5259, 0.5061, 0.4041], ["In", 0.7503, 0.7437, 0.393], ["P", 0.1377, 0.3694, 0.3673], ["P", 0.3777, 0.1292, 0.3628], ["P", 0.1222, 0.8753, 0.3624], ["P", 0.3833, 0.6178, 0.3621], ["P", 0.6321, 0.3663, 0.3655], ["P", 0.882, 0.1361, 0.3651], ["P", 0.6319, 0.8845, 0.3596], ["P", 0.8834, 0.6171, 0.3587], ["In", 0.0055, 0.256, 0.3227], ["In", 0.2523, 0.0018, 0.3222], ["In", 0.001, 0.7509, 0.3208], ["In", 0.2513, 0.4991, 0.3227], ["In", 0.5025, 0.2528, 0.3226], ["In", 0.7602, 0.0108, 0.3217], ["In", 0.5017, 0.751, 0.3216], ["In", 0.7473, 0.4957, 0.3219], ["P", 0.125, 0.125, 0.2818], ["P", 0.375, 0.375, 0.2818], ["P", 0.125, 0.625, 0.2818], ["P", 0.375, 0.875, 0.2818], ["P", 0.625, 0.125, 0.2818], ["P", 0.875, 0.375, 0.2818], ["P", 0.625, 0.625, 0.2818], ["P", 0.875, 0.875, 0.2818], ["In", 0.0, 0.0, 0.2416], ["In", 0.25, 0.25, 0.2416], ["In", 0.0, 0.5, 0.2416], ["In", 0.25, 0.75, 0.2416], ["In", 0.5, 0.0, 0.2416], ["In", 0.75, 0.25, 0.2416], ["In", 0.5, 0.5, 0.2416], ["In", 0.75, 0.75, 0.2416], ["P", 0.125, 0.375, 0.2013], ["P", 0.375, 0.125, 0.2013], ["P", 0.125, 0.875, 0.2013], ["P", 0.375, 0.625, 0.2013], ["P", 0.625, 0.375, 0.2013], ["P", 0.875, 0.125, 0.2013], ["P", 0.625, 0.875, 0.2013], ["P", 0.875, 0.625, 0.2013], ["In", 0.0, 0.25, 0.161], ["In", 0.25, 0.0, 0.161], ["In", 0.0, 0.75, 0.161], ["In", 0.25, 0.5, 0.161], ["In", 0.5, 0.25, 0.161], ["In", 0.75, 0.0, 0.161], ["In", 0.5, 0.75, 0.161], ["In", 0.75, 0.5, 0.161], ["P", 0.125, 0.125, 0.1208], ["P", 0.375, 0.375, 0.1208], ["P", 0.125, 0.625, 0.1208], ["P", 0.375, 0.875, 0.1208], ["P", 0.625, 0.125, 0.1208], ["P", 0.875, 0.375, 0.1208], ["P", 0.625, 0.625, 0.1208], ["P", 0.875, 0.875, 0.1208], ["In", 0.9968, 0.0094, 0.0813], ["In", 0.2547, 0.2406, 0.0786], ["In", 0.9962, 0.5072, 0.0787], ["In", 0.2506, 0.749, 0.081], ["In", 0.4955, 0.0006, 0.0799], ["In", 0.749, 0.254, 0.0811], ["In", 0.5008, 0.4991, 0.0812], ["In", 0.7512, 0.7507, 0.079], ["P", 0.1203, 0.3724, 0.04], ["P", 0.3693, 0.1073, 0.0358], ["P", 0.1413, 0.8954, 0.0444], ["P", 0.378, 0.6244, 0.0401], ["P", 0.6302, 0.382, 0.04], ["P", 0.8727, 0.1352, 0.0383], ["P", 0.6192, 0.8722, 0.039], ["P", 0.8835, 0.6439, 0.0334], ["In", 0.9705, 0.2834, 0.9979], ["In", 0.2531, 0.9485, 0.9851], ["In", 0.9925, 0.8249, 0.0028], ["In", 0.2725, 0.4761, 0.005], ["In", 0.5103, 0.2377, 0.0061], ["In", 0.7376, 0.0101, 0.0023], ["In", 0.5046, 0.7398, 0.9972], ["In", 0.7346, 0.5235, 0.9981], ["O", 0.6103, 0.3002, 0.54], ["Sr", 0.8613, 0.0588, 0.6225], ["Sr", 0.6845, 0.3623, 0.7336], ["Sr", 0.2695, 0.7217, 0.737], ["O", 0.6487, 0.3305, 0.6696], ["O", 0.0936, 0.3473, 0.7684], ["O", 0.1111, 0.5026, 0.8494], ["O", 0.4625, 0.966, 0.704], ["Sr", 0.7972, 0.7975, 0.8079], ["Sr", 0.2533, 0.3015, 0.5229], ["O", 0.8675, 0.4017, 0.429], ["O", 0.2606, 0.7645, 0.5892], ["O", 0.4634, 0.5133, 0.4557], ["O", 0.634, 0.6382, 0.4186], ["Sr", 0.8897, 0.8028, 0.9202], ["Sr", 0.5351, 0.5888, 0.773], ["O", 0.0448, 0.6787, 0.9034], ["O", 0.648, 0.5296, 0.6022], ["O", 0.9632, 0.684, 0.8291], ["Sr", 0.035, 0.0755, 0.4974], ["O", 0.7509, 0.8477, 0.7447], ["O", 0.902, 0.5015, 0.8843], ["Sr", 0.8491, 0.6477, 0.7239], ["O", 0.2471, 0.8906, 0.8734], ["Sr", 0.5763, 0.9416, 0.7657], ["Sr", 0.248, 0.7133, 0.5249], ["Sr", 0.7197, 0.4425, 0.8555], ["O", 0.4549, 0.9895, 0.819], ["O", 0.6071, 0.6201, 0.9672], ["Al", 0.0028, 0.5957, 0.8653], ["O", 0.3655, 0.3122, 0.8923], ["O", 0.5299, 0.3646, 0.8389], ["Sr", 0.0001, 0.4625, 0.509], ["O", 0.6389, 0.1455, 0.7457], ["Sr", 0.5117, 0.1652, 0.6943], ["O", 0.3931, 0.3543, 0.9836], ["Sr", 0.2418, 0.7365, 0.9183], ["O", 0.563, 0.9007, 0.8866], ["O", 0.4834, 0.713, 0.6518], ["O", 0.8556, 0.9036, 0.9766], ["O", 0.904, 0.227, 0.7891], ["Sr", 0.0532, 0.2128, 0.5845], ["O", 0.8156, 0.2609, 0.8733], ["O", 0.7218, 0.1954, 0.4573], ["Sr", 0.4486, 0.485, 0.9342], ["O", 0.5371, 0.009, 0.4533], ["Sr", 0.6063, 0.8101, 0.6939], ["Sr", 0.1017, 0.1442, 0.7916], ["O", 0.1939, 0.7655, 0.6744], ["Sr", 0.4387, 0.1369, 0.5778], ["O", 0.9371, 0.2463, 0.7127], ["Sr", 0.5754, 0.7029, 0.8851], ["O", 0.3071, 0.1822, 0.7929], ["O", 0.5971, 0.3631, 0.911], ["O", 0.2003, 0.5069, 0.5168], ["O", 0.4987, 0.3795, 0.753], ["Al", 0.0623, 0.8905, 0.7627], ["Sr", 0.3052, 0.0949, 0.8561], ["Sr", 0.6368, 0.5037, 0.5384], ["O", 0.1353, 0.8917, 0.5082], ["O", 0.0573, 0.0268, 0.6399], ["Sr", 0.8547, 0.0877, 0.8429], ["O", 0.965, 0.9556, 0.7936], ["Sr", 0.3113, 0.0231, 0.7469], ["Sr", 0.2963, 0.3484, 0.7505], ["O", 0.7468, 0.9826, 0.5081], ["Sr", 0.8548, 0.855, 0.5418], ["Sr", 0.8333, 0.0716, 0.7475], ["Sr", 0.1129, 0.1555, 0.6864], ["Sr", 0.0741, 0.5579, 0.7845], ["Al", 0.953, 0.3235, 0.7545], ["O", 0.8173, 0.5625, 0.5197], ["O", 0.6587, 0.6433, 0.83], ["O", 0.0374, 0.2596, 0.9465], ["Al", 0.6383, 0.9437, 0.6053], ["O", 0.0269, 0.5709, 0.4498], ["O", 0.9578, 0.9773, 0.447], ["O", 0.4874, 0.9444, 0.6022], ["O", 0.2767, 0.0692, 0.9441], ["O", 0.1967, 0.8755, 0.7848], ["O", 0.3935, 0.6259, 0.8833], ["Al", 0.5673, 0.0011, 0.8512], ["O", 0.2259, 0.506, 0.9519], ["O", 0.4514, 0.7728, 0.763], ["O", 0.2466, 0.7114, 0.4508], ["O", 0.3786, 0.8743, 0.418], ["O", 0.6252, 0.1241, 0.9737], ["O", 0.673, 0.086, 0.5907], ["Sr", 0.1168, 0.9247, 0.5814], ["Sr", 0.5146, 0.2176, 0.7954], ["Sr", 0.686, 0.3091, 0.6057], ["O", 0.8836, 0.455, 0.748], ["O", 0.6749, 0.8318, 0.5739], ["O", 0.8262, 0.7771, 0.4421], ["Sr", 0.7989, 0.5793, 0.4574], ["Sr", 0.9982, 0.325, 0.8549], ["O", 0.9169, 0.6065, 0.6621], ["Sr", 0.7728, 0.1629, 0.5314], ["O", 0.0996, 0.1445, 0.8579], ["Sr", 0.0714, 0.0517, 0.9176], ["O", 0.689, 0.9879, 0.8238], ["O", 0.8526, 0.4064, 0.9749], ["Sr", 0.872, 0.3964, 0.6692], ["O", 0.3908, 0.8397, 0.9666], ["Sr", 0.4747, 0.7219, 0.456], ["O", 0.4491, 0.7629, 0.5175], ["Sr", 0.5566, 0.5257, 0.6627], ["O", 0.7226, 0.9056, 0.6438], ["O", 0.8827, 0.2737, 0.617], ["Sr", 0.3064, 0.9796, 0.4736], ["O", 0.9306, 0.9471, 0.8844], ["O", 0.1053, 0.8645, 0.9589], ["Sr", 0.5216, 0.2229, 0.4783], ["Sr", 0.0702, 0.8609, 0.8448], ["Sr", 0.5569, 0.938, 0.5229], ["O", 0.1657, 0.0982, 0.4334], ["Sr", 0.2486, 0.2722, 0.9434], ["O", 0.3213, 0.2956, 0.4563], ["Sr", 0.0241, 0.8579, 0.6798], ["O", 0.4125, 0.0955, 0.5167], ["O", 0.0496, 0.2695, 0.5209], ["O", 0.086, 0.9997, 0.7293], ["Sr", 0.4818, 0.0105, 0.9345], ["Sr", 0.4791, 0.7358, 0.5861], ["O", 0.2527, 0.2053, 0.5801], ["O", 0.3037, 0.1897, 0.7063], ["Sr", 0.3536, 0.8693, 0.6507], ["O", 0.6549, 0.5866, 0.7153], ["Al", 0.5088, 0.2888, 0.8796], ["Sr", 0.358, 0.8075, 0.8239], ["Sr", 0.7956, 0.6937, 0.6156], ["Sr", 0.0177, 0.4954, 0.9401], ["Sr", 0.2549, 0.5035, 0.4549], ["Sr", 0.1194, 0.6607, 0.6244], ["O", 0.2819, 0.5606, 0.7798], ["O", 0.5275, 0.1362, 0.8739], ["O", 0.03, 0.7579, 0.7434], ["O", 0.9473, 0.0446, 0.5592], ["Sr", 0.0367, 0.7848, 0.4553], ["Sr", 0.3192, 0.4746, 0.8443], ["Sr", 0.7537, 0.9866, 0.4465], ["Sr", 0.7544, 0.2623, 0.9328], ["O", 0.9762, 0.7816, 0.596]]}, "structure_after_r2scan": {"lattice_angstrom": [[11.81, 0.0, 0.0], [0.0, 11.81, 0.0], [0.0, 0.0, 36.668]], "sites_fractional": [["In", 0.0343, 0.0314, 0.4024], ["In", 0.2543, 0.2248, 0.4124], ["In", 0.9871, 0.4786, 0.4024], ["In", 0.256, 0.7599, 0.3984], ["In", 0.4917, 0.981, 0.4032], ["In", 0.7604, 0.2662, 0.4064], ["In", 0.5163, 0.5096, 0.4046], ["In", 0.7464, 0.7426, 0.3949], ["P", 0.1361, 0.3652, 0.3679], ["P", 0.381, 0.1248, 0.365], ["P", 0.1195, 0.8766, 0.3615], ["P", 0.376, 0.6203, 0.3624], ["P", 0.6237, 0.3737, 0.3637], ["P", 0.8818, 0.134, 0.3645], ["P", 0.6301, 0.8822, 0.3597], ["P", 0.8814, 0.6172, 0.3597], ["In", 0.0049, 0.2549, 0.3231], ["In", 0.2534, 0.0017, 0.3233], ["In", 0.9991, 0.7494, 0.3211], ["In", 0.2482, 0.4965, 0.3234], ["In", 0.4999, 0.2504, 0.3231], ["In", 0.7592, 0.009, 0.3222], ["In", 0.4998, 0.7495, 0.3224], ["In", 0.747, 0.4974, 0.3222], ["P", 0.125, 0.125, 0.2818], ["P", 0.375, 0.375, 0.2818], ["P", 0.125, 0.625, 0.2818], ["P", 0.375, 0.875, 0.2818], ["P", 0.625, 0.125, 0.2818], ["P", 0.875, 0.375, 0.2818], ["P", 0.625, 0.625, 0.2818], ["P", 0.875, 0.875, 0.2818], ["In", 0.0, 0.0, 0.2416], ["In", 0.25, 0.25, 0.2416], ["In", 0.0, 0.5, 0.2416], ["In", 0.25, 0.75, 0.2416], ["In", 0.5, 0.0, 0.2416], ["In", 0.75, 0.25, 0.2416], ["In", 0.5, 0.5, 0.2416], ["In", 0.75, 0.75, 0.2416], ["P", 0.125, 0.375, 0.2013], ["P", 0.375, 0.125, 0.2013], ["P", 0.125, 0.875, 0.2013], ["P", 0.375, 0.625, 0.2013], ["P", 0.625, 0.375, 0.2013], ["P", 0.875, 0.125, 0.2013], ["P", 0.625, 0.875, 0.2013], ["P", 0.875, 0.625, 0.2013], ["In", 0.0, 0.25, 0.161], ["In", 0.25, 0.0, 0.161], ["In", 0.0, 0.75, 0.161], ["In", 0.25, 0.5, 0.161], ["In", 0.5, 0.25, 0.161], ["In", 0.75, 0.0, 0.161], ["In", 0.5, 0.75, 0.161], ["In", 0.75, 0.5, 0.161], ["P", 0.125, 0.125, 0.1208], ["P", 0.375, 0.375, 0.1208], ["P", 0.125, 0.625, 0.1208], ["P", 0.375, 0.875, 0.1208], ["P", 0.625, 0.125, 0.1208], ["P", 0.875, 0.375, 0.1208], ["P", 0.625, 0.625, 0.1208], ["P", 0.875, 0.875, 0.1208], ["In", 0.9937, 0.0123, 0.0812], ["In", 0.2535, 0.2413, 0.0787], ["In", 0.9953, 0.5064, 0.0786], ["In", 0.2496, 0.7493, 0.0816], ["In", 0.4936, 0.0021, 0.0799], ["In", 0.7482, 0.2539, 0.0806], ["In", 0.4998, 0.4987, 0.0815], ["In", 0.7495, 0.7506, 0.0791], ["P", 0.1142, 0.3682, 0.0398], ["P", 0.3612, 0.1034, 0.0368], ["P", 0.1325, 0.8906, 0.0451], ["P", 0.3727, 0.6207, 0.0412], ["P", 0.6232, 0.3772, 0.04], ["P", 0.8677, 0.1319, 0.0369], ["P", 0.6128, 0.8679, 0.0396], ["P", 0.8762, 0.638, 0.0335], ["In", 0.9609, 0.2841, 0.9967], ["In", 0.2395, 0.9288, 0.9859], ["In", 0.9794, 0.8171, 0.0046], ["In", 0.2673, 0.4732, 0.0052], ["In", 0.5013, 0.2326, 0.0061], ["In", 0.7287, 0.0043, 0.002], ["In", 0.4984, 0.7332, 0.9981], ["In", 0.7235, 0.5191, 0.9981], ["O", 0.6009, 0.2933, 0.5418], ["Sr", 0.8495, 0.0615, 0.6318], ["Sr", 0.6614, 0.3261, 0.7299], ["Sr", 0.2463, 0.7006, 0.7432], ["O", 0.6043, 0.305, 0.6686], ["O", 0.0719, 0.3018, 0.7494], ["O", 0.0874, 0.4675, 0.8487], ["O", 0.4399, 0.9282, 0.7083], ["Sr", 0.7848, 0.7787, 0.8079], ["Sr", 0.2365, 0.2926, 0.5224], ["O", 0.858, 0.3922, 0.428], ["O", 0.2443, 0.7563, 0.5917], ["O", 0.4585, 0.5172, 0.4568], ["O", 0.6268, 0.6382, 0.4184], ["Sr", 0.8837, 0.7796, 0.9222], ["Sr", 0.5316, 0.5698, 0.773], ["O", 0.0384, 0.6618, 0.8986], ["O", 0.6628, 0.5071, 0.6084], ["O", 0.9443, 0.6492, 0.8261], ["Sr", 0.0129, 0.0605, 0.5008], ["O", 0.7311, 0.8279, 0.7454], ["O", 0.8838, 0.4897, 0.8888], ["Sr", 0.8341, 0.6309, 0.7245], ["O", 0.2152, 0.8859, 0.8784], ["Sr", 0.5527, 0.9113, 0.7669], ["Sr", 0.2284, 0.7068, 0.5272], ["Sr", 0.7081, 0.4213, 0.854], ["O", 0.4327, 0.9898, 0.8168], ["O", 0.5978, 0.6142, 0.9676], ["Al", 0.9852, 0.569, 0.8638], ["O", 0.3472, 0.2945, 0.893], ["O", 0.5145, 0.3458, 0.8395], ["Sr", 0.9894, 0.4489, 0.5088], ["O", 0.6098, 0.1187, 0.7438], ["Sr", 0.4896, 0.1233, 0.6895], ["O", 0.3835, 0.3489, 0.9836], ["Sr", 0.2304, 0.7175, 0.9193], ["O", 0.5146, 0.8812, 0.8822], ["O", 0.4762, 0.6983, 0.6479], ["O", 0.8456, 0.8955, 0.9768], ["O", 0.8782, 0.2031, 0.7833], ["Sr", 0.0471, 0.2031, 0.5881], ["O", 0.801, 0.2381, 0.8761], ["O", 0.681, 0.186, 0.4469], ["Sr", 0.4306, 0.4748, 0.9315], ["O", 0.5488, 0.9491, 0.4551], ["Sr", 0.5967, 0.7911, 0.6922], ["Sr", 0.0738, 0.1328, 0.792], ["O", 0.18, 0.7427, 0.6779], ["Sr", 0.4276, 0.129, 0.5775], ["O", 0.8857, 0.2126, 0.7054], ["Sr", 0.5622, 0.6876, 0.8817], ["O", 0.2805, 0.181, 0.7943], ["O", 0.578, 0.349, 0.9117], ["O", 0.1884, 0.4984, 0.5174], ["O", 0.4848, 0.3705, 0.7551], ["Al", 0.0449, 0.8754, 0.7649], ["Sr", 0.2863, 0.0983, 0.8544], ["Sr", 0.6389, 0.4932, 0.5443], ["O", 0.1119, 0.8797, 0.5123], ["O", 0.047, 0.0176, 0.6441], ["Sr", 0.8392, 0.0658, 0.843], ["O", 0.9446, 0.9346, 0.7957], ["Sr", 0.294, 0.0064, 0.7506], ["Sr", 0.2813, 0.3312, 0.7472], ["O", 0.7635, 0.9974, 0.5094], ["Sr", 0.849, 0.8584, 0.5476], ["Sr", 0.8042, 0.0429, 0.7458], ["Sr", 0.0969, 0.1456, 0.6922], ["Sr", 0.043, 0.5104, 0.7823], ["Al", 0.9233, 0.2899, 0.7459], ["O", 0.8095, 0.5429, 0.5191], ["O", 0.6516, 0.6195, 0.8296], ["O", 0.0296, 0.2794, 0.9447], ["Al", 0.6274, 0.9383, 0.6081], ["O", 0.02, 0.5602, 0.4505], ["O", 0.9559, 0.9678, 0.446], ["O", 0.4758, 0.9454, 0.6092], ["O", 0.261, 0.0548, 0.9478], ["O", 0.178, 0.8577, 0.788], ["O", 0.3767, 0.6137, 0.8808], ["Al", 0.5429, 0.9892, 0.8502], ["O", 0.2194, 0.5112, 0.9529], ["O", 0.4276, 0.7444, 0.7735], ["O", 0.2344, 0.7137, 0.4523], ["O", 0.3632, 0.8776, 0.4191], ["O", 0.6121, 0.115, 0.974], ["O", 0.6666, 0.0769, 0.5927], ["Sr", 0.1024, 0.9148, 0.5866], ["Sr", 0.4935, 0.2041, 0.7935], ["Sr", 0.6646, 0.2931, 0.6085], ["O", 0.8635, 0.4272, 0.7415], ["O", 0.6586, 0.8299, 0.5745], ["O", 0.8156, 0.77, 0.4452], ["Sr", 0.7864, 0.5682, 0.4576], ["Sr", 0.99, 0.3011, 0.875], ["O", 0.9094, 0.5972, 0.6631], ["Sr", 0.7802, 0.1641, 0.5423], ["O", 0.0808, 0.1281, 0.8589], ["Sr", 0.0786, 0.0055, 0.912], ["O", 0.6685, 0.9651, 0.826], ["O", 0.8401, 0.4031, 0.9754], ["Sr", 0.8533, 0.3948, 0.6662], ["O", 0.3801, 0.8278, 0.9677], ["Sr", 0.4723, 0.7335, 0.4572], ["O", 0.419, 0.7917, 0.5169], ["Sr", 0.5372, 0.51, 0.6621], ["O", 0.711, 0.899, 0.6464], ["O", 0.8658, 0.2666, 0.6149], ["Sr", 0.2974, 0.9577, 0.4799], ["O", 0.9153, 0.9158, 0.8829], ["O", 0.0923, 0.8378, 0.9601], ["Sr", 0.5128, 0.2393, 0.4816], ["Sr", 0.0527, 0.8236, 0.8436], ["Sr", 0.5637, 0.946, 0.5217], ["O", 0.1618, 0.0956, 0.4358], ["Sr", 0.2369, 0.2568, 0.9463], ["O", 0.3149, 0.3001, 0.4575], ["Sr", 0.0134, 0.8429, 0.6823], ["O", 0.4112, 0.0922, 0.5148], ["O", 0.0315, 0.255, 0.5238], ["O", 0.0722, 0.9862, 0.7329], ["Sr", 0.462, 0.9979, 0.9334], ["Sr", 0.4568, 0.7495, 0.5846], ["O", 0.2461, 0.205, 0.5801], ["O", 0.2961, 0.1619, 0.7076], ["Sr", 0.3369, 0.8463, 0.6547], ["O", 0.6393, 0.5799, 0.7126], ["Al", 0.4918, 0.2727, 0.8803], ["Sr", 0.3437, 0.8056, 0.8306], ["Sr", 0.7819, 0.6848, 0.6191], ["Sr", 0.0087, 0.4985, 0.943], ["Sr", 0.2485, 0.5048, 0.456], ["Sr", 0.1006, 0.6453, 0.6269], ["O", 0.2429, 0.5235, 0.7777], ["O", 0.5099, 0.1203, 0.8755], ["O", 0.0105, 0.7454, 0.7445], ["O", 0.9404, 0.0373, 0.5661], ["Sr", 0.0239, 0.7759, 0.4574], ["Sr", 0.2994, 0.4561, 0.8403], ["Sr", 0.7528, 0.9846, 0.4472], ["Sr", 0.7348, 0.2543, 0.9346], ["O", 0.9621, 0.7726, 0.5997]]}, "definitions": "The barrier for holes is the channel's valence edge less the insulator's, and that for electrons is the insulator's conduction edge less the channel's. By our own rule, the glass's valence edge passes over one filled level for every 20 anions, which in oxides usually puts it 0.2 to 0.7 eV under the highest, and with nitrogen can put it further. Its conduction edge passes over up to as many empty levels that are spread over fewer than ten atoms.", "run_times": ["r²SCAN and HSE06 on the channel's crystal in our DFT code (8 atoms): 28 s on 16 vCPUs (AMD EPYC).", "melt, quench and vibrations of the glass with PET-MAD, 6 runs (113 atoms): 2,340 to 8,472 s each on 4 vCPUs (AMD EPYC).", "r²SCAN relaxation of the glass in our DFT code, 6 runs (113 atoms): 171 to 384 s each on 16 vCPUs (AMD EPYC, Intel Xeon).", "levels of the glass in our DFT code, once with HSE06 and twice with dielectric-dependent PBE0, 6 runs (113 atoms): 332 to 645 s each on 16 vCPUs (AMD EPYC, Intel Xeon).", "melt and quench of the insulator on the channel with PET-MAD, 10 runs (231 atoms): 539 to 2,672 s each on 16 vCPUs (AMD EPYC, Intel Xeon).", "r²SCAN relaxation of the stack in our DFT code, 10 runs (231 atoms): 239 to 479 s each on 16 vCPUs (AMD EPYC, Intel Xeon)."]}